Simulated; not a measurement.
{"formula": "Ni5Rh4Cu", "space_group": "C2/m", "property": "relaxed structure and formation energy", "method": {"name": "r²SCAN", "program": "dft", "known_error": "On magnetic metals in our tests, it missed measured formation enthalpies by 0.08 eV per atom and volumes by 2% on average. Its competing phases and elements may have used any of our builds. Put on one zero, their energies agreed within 0.13 meV per atom in nine of ten, but about one magnetic run in fifty ended in another state."}, "notes": ["A learned potential took the relaxation's first steps, and DFT finished it. No distortion of lower symmetry was looked for, except any that an order of spins or orbitals brings, so the crystal may be unstable against one.", "The hull is built from a list of measured and predicted phases of these elements, in the same method. Most of those were relaxed by a learned potential and then loosely by DFT, which in a few left the potential's cell as it was.", "In our tests the cohesive energies of 22 transition metals missed by 0.4 eV per atom on average, and a compound carries its elements' errors in proportion.", "The states at the Fermi level are averaged over about 0.1 eV.", "A label such as Ni1 counts that element's sites, in the structure's order.", "The formation energy is relative to ferromagnetic fcc Ni, fcc Rh and fcc Cu.", "Our list of phases has no other structure of this formula, so none was compared.", "The calculation leaves out spin–orbit coupling, which is strong on Rh, and can change or remove the moments, and with them the order and any gap.", "r²SCAN can give a metal moments that are too large, or that the real one lacks, and can choose the wrong order."], "structure": {"cell": {"a": 13.128, "b": 3.662, "c": 5.174, "beta": 101.99}, "sites": [["Ni", "2a", 0, 0, 0], ["Ni", "4i", 0.1969, 0, 0.098], ["Ni", "4i", 0.4002, 0, 0.7048], ["Rh", "4i", 0.2, 0, 0.6012], ["Rh", "4i", 0.4022, 0, 0.1924], ["Cu", "2c", 0, 0, 0.5]], "relaxed_in": "r²SCAN", "before_relaxation": {"source": "a calculated one from the Alexandria database", "space_group": "C2/m", "cell": {"a": 13.25, "b": 3.718, "c": 5.183, "beta": 102.57}, "sites": [["Ni", "2a", 0, 0, 0], ["Ni", "4i", 0.1975, 0, 0.1015], ["Ni", "4i", 0.4021, 0, 0.6996], ["Rh", "4i", 0.2015, 0, 0.6057], ["Rh", "4i", 0.401, 0, 0.1886], ["Cu", "2c", 0, 0, 0.5]]}}, "values": {"formation_energy_eV_per_atom": 0.049, "energy_above_hull_meV_per_atom": 51, "cohesive_energy_eV_per_atom": 4.84, "band_gap_eV": 0.0, "states_at_fermi_level_per_eV_per_atom": 1.05, "unenhanced_sommerfeld_coefficient_mJ_per_K2_per_mol_of_atoms": 2.46, "density_g_per_cm3": 10.49, "volume_Å3_per_atom": 12.17, "magnetic_order": "ferromagnetic", "kind_of_order_is_decided_in_this_method": true, "net_moment_μB_per_formula_unit": 7.68, "dimensions_of_bonding": 3, "is_polar": false, "nearest_neighbours_Å": {"Ni–Rh": 2.52, "Ni–Ni": 2.53, "Rh–Cu": 2.57}, "neighbours": {"Ni1": "6 Ni (2 at 2.53 and 4 at 2.56 Å), 4 Rh at 2.55 Å and 2 Cu at 2.59 Å [cuboctahedron]", "Ni2": "5 Ni (1 at 2.53, 2 at 2.56 and 2 at 2.63 Å) and 7 Rh at 2.55 to 2.64 Å [cuboctahedron]", "Ni3": "6 Rh at 2.52 to 2.66 Å, 4 Ni at 2.56 Å and 2 Cu at 2.60 Å [cuboctahedron]", "Rh1": "1 Cu at 2.57 Å, 7 Ni at 2.57 to 2.60 Å and 4 Rh (2 at 2.60 and 2 at 2.62 Å) [cuboctahedron]", "Rh2": "8 Ni at 2.52 to 2.66 Å, 2 Cu at 2.59 Å and 2 Rh at 2.62 Å [cuboctahedron]", "Cu": "6 Rh (2 at 2.57 and 4 at 2.59 Å) and 6 Ni (2 at 2.59 and 4 at 2.60 Å) [cuboctahedron]"}, "shortest_distances_of_other_pairs_Å": {"Cu–Cu": 3.66}, "lowest_mixture_of_other_formulas": [{"formula": "Ni4Rh", "space_group": "I4/m", "share_of_atoms": 0.625, "formation_energy_eV_per_atom": -0.002, "structure_is_from": "Alexandria"}, {"formula": "Rh", "share_of_atoms": 0.275}, {"formula": "Cu", "share_of_atoms": 0.1}], "energy_above_that_mixture_meV_per_atom": 51}, "run_times": {"relaxation_and_ground_state": ["The learned potential PET-OMat, first guess at the structure, which DFT may not use (10 atoms): 10 s on 4 vCPUs (AMD EPYC).", "r²SCAN single point, 2 runs (10 atoms): 27 s (405 k-points, light settings) and 38 s (80 k-points, spin-polarised) on 4 vCPUs (Intel Xeon).", "r²SCAN single point, 50 runs (spin-polarised): from 10 s (10 atoms, 405 k-points, light settings) to 6.2 min (20 atoms, 216 k-points, light settings) on 16 vCPUs, summing to 43 min.", "r²SCAN relaxation, 5 runs (spin-polarised): from 36 s (10 atoms, 336 k-points, 5 steps) to 2.2 min (20 atoms, 160 k-points, 6 steps) on 16 vCPUs (Intel Xeon), summing to 7.0 min.", "r²SCAN single point (10 atoms, 405 k-points, spin-polarised, light settings): 99 s on 16 vCPUs (Intel Xeon).", "r²SCAN single point with band energies, 2 runs (10 atoms, 768 k-points, bands at 244 k-points, spin-polarised): 44 to 50 s each on 16 vCPUs (Intel Xeon).", "Together these used 14 vCPU-hours."]}}